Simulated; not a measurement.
{"formula": "Li2Sr6Cr2ON8", "space_group": "P-1", "property": "Bader charges", "method": {"name": "r²SCAN, with Bader's analysis of the density", "program": "our DFT code", "known_error": "In our tests on over 100 crystals, our DFT code's and VASP's mean charges of an element differed by 0.01 e in the median, and by about 0.3 e at most, in perchlorates, where our DFT code's match a calculation with all the electrons."}, "notes": ["A Bader charge is not an oxidation state: in a salt it's usually smaller, and in an alloy it also counts how the atoms share the space.", "Our own script averages the atoms' charges, and gives any maximum of the density on a bond between two like atoms of a non-metal or metalloid to those atoms.", "The remaining notes are on the crystal's structure and ground state.", "The gap in r²SCAN is typically 20 to 30% too narrow, by our tests."], "structure": {"cell": {"a": 6.146, "b": 6.823, "c": 7.523, "alpha": 82.3, "beta": 75.16, "gamma": 70.02}, "sites": [["Li", "2i", 0.2746, 0.9906, 0.0912], ["Sr", "2i", 0.2008, 0.6886, 0.4665], ["Sr", "2i", 0.206, 0.6357, 0.929], ["Sr", "2i", 0.299, 0.1197, 0.6986], ["Cr", "2i", 0.2878, 0.2875, 0.2505], ["O", "1a", 0, 0, 0], ["N", "2i", 0.0348, 0.5096, 0.2656], ["N", "2i", 0.214, 0.0696, 0.3562], ["N", "2i", 0.4217, 0.2444, 0.0208], ["N", "2i", 0.4859, 0.3191, 0.3647]], "relaxed_in": "r²SCAN", "starting_structure": "a measured one from the Crystallography Open Database"}, "values": {"mean_charges_e": {"Li": 0.87, "Sr": 1.49, "Cr": 1.73, "O": -1.59, "N": -1.57}, "mean_basin_volumes_Å3": {"Li": 3.0, "Sr": 17.6, "Cr": 7.6, "O": 18.4, "N": 17.6}}, "ground_state": {"method": "r²SCAN", "program": "our DFT code", "energy_above_hull_meV_per_atom": 0, "magnetic_order": "none"}, "run_times": {"this_property": ["Our DFT code, r²SCAN single point with Bader charges (19 atoms, 144 k-points): 19 s on 16 vCPUs (AMD EPYC)."]}}